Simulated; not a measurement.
{"formula": "Sr6IrAg", "space_group": "P-31c", "property": "magnetic ground state among collinear orders", "method": {"name": "r²SCAN", "program": "dft", "known_error": "On metals with no moment on V to Ni or in an f shell in our tests, it told rightly whether a magnet has a net moment or is an antiferromagnet in 4 of 7, gave moments to 7 of 18 that have no magnetic order, and made weak magnets' moments several times too large. Its competing phases and elements may have used any of our builds. Put on one zero, their energies agreed within 0.13 meV per atom in nine of ten, but about one magnetic run in fifty ended in another state."}, "notes": ["The values with spin–orbit coupling rest on a further run, with no atom moved and the spins started along c. All the others leave it out.", "The polarisation is averaged over about 0.1 eV."], "caution": "Some of these results are doubtful; see the notes after them.", "structure": {"cell": {"a": 7.503, "c": 14.56}, "sites": [["Sr", "12i", 0.0009, 0.3172, 0.6183], ["Ir", "2b", 0, 0, 0], ["Ag", "2c", "1/3", "2/3", 0.25]], "relaxed_in": "r²SCAN", "starting_structure": "a calculated one from the Alexandria database"}, "values": {"magnetic_order": "ferromagnetic", "kind_of_order_is_decided_in_this_method": false, "net_moment_μB_per_formula_unit": 0.27, "magnetisation_T": 0.009, "spin_polarisation_at_fermi_level_percent": 13, "with_spin_orbit": {"net_spin_moment_μB_per_formula_unit": 0.24}, "without_it_on_the_same_k_points": {"net_spin_moment_μB_per_formula_unit": 0.27}, "list_of_orders": [{"order": "parallel spins", "energy_meV_per_magnetic_atom": 0}, {"order": "no moments", "energy_meV_per_magnetic_atom": 12.8}]}, "ground_state": {"method": "r²SCAN", "program": "dft", "energy_above_hull_meV_per_atom": 31}, "notes_on_the_results": {"notes": ["By their coarse meshes of k-points, the list's energies can be several meV off.", "The magnetic order is undecided, since no order with opposed spins was tried. The values are for parallel spins. The moment lies between the atoms. DFT often gives a metal weak moments that the real one lacks, so this one's may not be real.", "This is the lowest state found from two collinear starts. The list's distances and energies, per Ir, are from rougher runs with fewer k-points, on the structure relaxed from parallel spins. With the two compared states relaxed and with the full k-points, the best other state lies 8.9 meV per Ir higher. Most of the moment lies outside the spheres of the atoms that count as magnetic, so these energies aren't couplings between those atoms' spins."]}}